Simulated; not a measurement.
{"formula": "LiTbP4O12", "space_group": "C2/c", "property": "refractive index and optical absorption", "method": {"name": "r²SCAN by independent particles, moved to HSE06's gap, without excitons, local fields, phonons or spin–orbit coupling", "program": "our DFT code"}, "notes": ["The 4f electrons of Tb are held in the core, so every transition from or to them is missing, and the real crystal can absorb light below these onsets.", "The onsets share the error of HSE06's gap. In our tests on 19 crystals other than halides to which it gave over 6 eV, HSE06 missed the measured gap, mostly an edge of absorption, by 0.65 eV on average, and was usually too narrow.", "The remaining notes are on the crystal's structure and ground state.", "Tb is calculated as trivalent, with its 4f electrons held in the core, so their moment and levels are left out. Its PAW file is pslibrary's, regenerated with an added f projector that was set by agreement with VASP.", "Tb's filled 4f level can really lie above the anions' bands, and narrow the gap greatly.", "The gap in r²SCAN is usually too narrow, unless a real 4f level lies inside it."], "structure": {"cell": {"a": 16.279, "b": 7.021, "c": 9.6, "beta": 126.14}, "sites": [["Li", "4e", 0, 0.2064, 0.25], ["Tb", "4e", 0, 0.7033, 0.25], ["P", "8f", 0.1374, 0.9471, 0.6602], ["P", "8f", 0.1463, 0.3493, 0.5969], ["O", "8f", 0.0648, 0.0032, 0.2025], ["O", "8f", 0.0704, 0.4147, 0.4161], ["O", "8f", 0.113, 0.2172, 0.0439], ["O", "8f", 0.1283, 0.3847, 0.7295], ["O", "8f", 0.1568, 0.1245, 0.5802], ["O", "8f", 0.2449, 0.079, 0.3428]], "relaxed_in": "r²SCAN", "starting_structure": "a measured one from the Crystallography Open Database"}, "values": {"refractive_index_at_long_wavelengths": 1.61, "electronic_permittivity": 2.58, "refractive_index_at_589_nm": 1.62, "refractive_index_at_589_nm_by_polarisation": {"along b": 1.61, "perpendicular to the bc plane": 1.61, "along c": 1.64}, "birefringence_at_long_wavelengths": 0.028, "birefringence_at_589_nm": 0.029, "abbe_number": 81, "onset_of_direct_absorption_at_1_per_μm_eV": 8.61, "onset_above_band_gap_eV": 0.49, "onset_of_direct_absorption_at_10_per_μm_eV": 8.94, "direct_absorption_at_589_nm_per_μm": 0, "efficiency_of_an_ideal_solar_cell_0.5_μm_thick_by_direct_absorption_percent": 0.0}, "ground_state": {"method": "r²SCAN", "program": "our DFT code", "energy_above_hull_meV_per_atom": 0, "magnetic_order_without_4f_moments": "none"}, "notes_on_the_results": {"notes": ["Every transition is moved up by 1.19 eV, which makes the least direct gap 8.13 eV, as in HSE06. The band gap in HSE06 is 8.11 eV, and without phonons nothing is absorbed between the two.", "The transition across r²SCAN's least direct gap, at Γ, is forbidden or nearly so: its Kane energy 2|p|²/m is under 0.01 eV. The first transition at that point whose mean Kane energy is 1 eV or more lies 0.46 eV higher.", "Direct absorption that is under 1 per μm, but can still matter in a thick piece, begins at the least direct gap of 8.13 eV.", "Some polarisation reaches 1 per μm at 8.58 eV, and at 8.66 eV all of them do, a spread of 0.09 eV. The first polarisation lies along b and the last at 57° from a, 90° apart.", "Up to 15 eV, the mean ε₂, smoothed, has a peak of 3.7 at 12.1 eV."], "on_the_method": {"known_error": "We have no test with 4f electrons held in the core, and in our tests on 54 other crystals with direct gaps over 1.2 eV, it missed the refractive index measured below the gap by 3% on average."}}, "run_times": {"this_property": ["Our DFT code, HSE06 single point with band energies (36 atoms, 16 k-points, bands at 4 k-points): 3.6 min on 16 vCPUs (AMD EPYC).", "Our DFT code, r²SCAN single point with independent-particle optics, 2 runs (36 atoms, 45 k-points): 18 s (1 k-point for the optics, 85 empty bands) and 4.4 min (123 empty bands) on 16 vCPUs (AMD EPYC).", "Together these used 2.2 vCPU-hours."]}}